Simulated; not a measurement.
{"formula": "K3Nd2YSe6", "space_group": "C2/m", "property": "refractive index and optical absorption", "method": {"name": "r²SCAN+rVV10 by independent particles, moved to HSE06's gap, without excitons, local fields, phonons or spin–orbit coupling", "program": "our DFT code", "known_error": "We have no test with 4f electrons held in the core, and in our tests on 54 other crystals with direct gaps over 1.2 eV, it missed the refractive index measured below the gap by 3% on average."}, "notes": ["The 4f electrons of Nd are held in the core, so every transition from or to them is missing, and the real crystal can absorb light below these onsets.", "The onsets share the error of HSE06's gap. In our tests on six semiconductors with 4f electrons in the core, HSE06's gap was narrower than the measured one, mostly an edge of absorption, by 0.35 eV on average and by up to 0.6.", "Coordinates of k are in the reciprocal axes of the conventional cell.", "The remaining notes are on the crystal's structure and ground state.", "Nd is calculated as trivalent, with its 4f electrons held in the core, so their moment and levels are left out. Its PAW file is pslibrary's, regenerated with an added f projector that was set by agreement with VASP.", "The gap in r²SCAN+rVV10 is usually too narrow, but the 4f levels that are left out, above all Pr's and Tb's, can really lie inside a wide gap, and make the real one narrower still."], "structure": {"cell": {"a": 7.393, "b": 12.805, "c": 7.957, "beta": 108.06}, "sites": [["K", "2a", 0, 0, 0], ["K", "4g", 0, 0.3318, 0], ["Nd", "4h", 0, 0.1665, 0.5], ["Y", "2d", 0, 0.5, 0.5], ["Se", "4i", 0.2452, 0, 0.7124], ["Se", "8j", 0.2336, 0.3371, 0.7121]], "relaxed_in": "r²SCAN+rVV10", "starting_structure": "a calculated one from the Alexandria database"}, "values": {"refractive_index_at_long_wavelengths": 2.28, "electronic_permittivity": 5.21, "refractive_index_at_589_nm": 2.43, "refractive_index_at_589_nm_by_polarisation": {"perpendicular to the ab plane": 2.31, "along b": 2.49, "along a": 2.49}, "birefringence_at_long_wavelengths": 0.132, "birefringence_at_589_nm": 0.182, "abbe_number": 10, "onset_of_direct_absorption_at_1_per_μm_eV": 3.33, "onset_above_band_gap_eV": 0.66, "onset_of_direct_absorption_at_10_per_μm_eV": 3.45, "direct_absorption_at_589_nm_per_μm": 0, "efficiency_of_an_ideal_solar_cell_0.5_μm_thick_by_direct_absorption_percent": 1.7}, "ground_state": {"method": "r²SCAN+rVV10", "program": "our DFT code", "energy_above_hull_meV_per_atom": 3, "magnetic_order_without_4f_moments": "none"}, "notes_on_the_results": {"notes": ["Every transition is moved up by 0.52 eV, which makes the least direct gap 3.12 eV, as in HSE06. The band gap in HSE06 is 2.67 eV, and without phonons nothing is absorbed between the two.", "The transition across r²SCAN+rVV10's least direct gap, at the zone-boundary point k = (0.5, 0.5, −0.5), is forbidden or nearly so: its Kane energy 2|p|²/m is under 0.01 eV. The first transition at that point whose mean Kane energy is 1 eV or more lies 0.23 eV higher.", "Some polarisation reaches 1 per μm at 3.32 eV, and at 3.40 eV all of them do, a spread of 0.08 eV. The first polarisation lies at 4° from a and the last perpendicular to the ab plane, 84° apart.", "Up to 10 eV, the mean ε₂, smoothed by 0.1 eV, has peaks of 8.7 at 3.9 eV, 8.4 at 6.7 eV and 8.1 at 7.4 eV.", "Sunlight (AM1.5G) offers 4.3 mA/cm² above the band gap of 2.67 eV, of which a film 500 nm thick on a mirror, with no reflection at its front, absorbs 0.8 by direct transitions. With only the radiative loss of a perfect absorber with that gap, a film's efficiency would be 1.7%. With so indirect a gap a real film also absorbs with a phonon's help, as silicon does, and could be far more efficient."]}, "run_times": {"this_property": ["Our DFT code, HSE06 single point with band energies (12 atoms, 3×3×3 k-mesh, bands at 5 k-points): 2.3 min on 16 vCPUs (Intel Xeon).", "Our DFT code, r²SCAN+rVV10 single point with independent-particle optics (12 atoms, 48 k-points, 157 bands, k·p interpolation between the k-points): 2.4 min on 4 vCPUs (Intel Xeon).", "Our DFT code, r²SCAN+rVV10 single point with independent-particle optics (12 atoms, 48 k-points, 1 k-point for the optics, 42 empty bands): 44 s on 4 vCPUs (Intel Xeon).", "Together these used 49 vCPU-minutes."]}}